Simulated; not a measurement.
{"formula": "TaFeRu2", "space_group": "Fm-3m", "property": "Mössbauer parameters", "of": {"nucleus": "99Ru"}, "method": {"name": "r²SCAN", "program": "dft", "known_error": "In our tests its isomer shifts missed 11 measured ones by 0.06 mm/s on average, of a range of 1.9."}, "notes": ["The parameters are for atoms at rest. Velocities are for the γ ray of 89.4 keV.", "The hyperfine field rests on the calculated magnetic order, leaves out its orbital and dipolar parts, which can be as large, and isn't given as a value. In our tests on two oxides, with parallel spins, it was 0.9 and 2.9 times the measured one.", "The isomer shift is against Ru metal, from the density at the nucleus by a straight line that is fitted to the measured shifts of 11 sites. Four of those are complex ions, which we calculated in salts of our own choice.", "The values leave out spin–orbit coupling.", "The remaining notes are on the crystal's structure and ground state.", "The magnetic orders were compared without spin–orbit coupling, which is strong on Ru, and can change which is lowest.", "r²SCAN can give a metal moments that are too large, or that the real one lacks, and can choose the wrong order."], "values": {"sites": {"Ru": {"isomer_shift_mm_per_s": -0.14, "quadrupole_coupling_mm_per_s": 0, "contact_hyperfine_field_T": null}}}, "structure": {"cell": {"a": 6.149}, "sites": [["Ta", "4a", 0, 0, 0], ["Fe", "4b", 0.5, 0.5, 0.5], ["Ru", "8c", 0.25, 0.25, 0.25]], "relaxed_in": "r²SCAN", "starting_structure": "a calculated one from the Open Quantum Materials Database"}, "ground_state": {"method": "r²SCAN", "program": "dft", "energy_above_hull_meV_per_atom": 0, "magnetic_order": "ferromagnetic"}, "notes_on_the_results": {"notes": ["At Ru the calculation gives a contact hyperfine field of −32.0 T, counted as positive along the crystal's net spin moment.", "By Löwdin's projections, Ru's d orbitals hold 7.43 electrons. These counts move charge from anions to cations, so they compare only between sites with like neighbours, and to about 0.03 electron."]}, "run_times": {"this_property": ["r²SCAN single point with electric field gradients (4 atoms, 26×26×26 k-mesh, spin-polarised): 36 s on 16 vCPUs (AMD EPYC).", "r²SCAN single point with electric field gradients (4 atoms, 19×19×19 k-mesh, spin-polarised): 46 s on 4 vCPUs (AMD EPYC).", "r²SCAN single point (4 atoms, 15×15×15 k-mesh, spin-polarised): 27 s on 4 vCPUs (AMD EPYC).", "Together these used 14 vCPU-minutes."]}}